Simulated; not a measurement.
{"material": "amorphous SiO₂/largely crystalline HfO₂ with an oxide layer of 75% Dy and 25% Sn", "family": "dipole layers between amorphous silica and largely crystalline hafnia", "design": {"dopant": "Dy", "codopant": "Sn", "share": 25}, "added_cations_1e14_per_cm2": {"Dy": 5.44, "Sn": 1.81}, "method": "Learned potentials made this structure. NEP89 quenched the two films, and PET-MAD relaxed them, and then, with every mass set to 25 u, melted the middle of the stack at 5000 K, held it at 3200 K for 4.5 ps, cooled it to 1400 K in 9 ps and then to 100 K, and relaxed it. r²SCAN in our DFT code at 500 eV (PAW, Γ point, dipole correction) then relaxed it for up to 12 steps, towards 0.12 eV/Å. Atoms tagged 0 stayed where the potentials put them, and those tagged 2 moved as one body. The undoped stacks' and crystalline oxides' values were calculated beforehand in our DFT code, with the same PAW files. A threshold shift is the vacuum step of a blank, which is the same stack with a layer of HfO₂, less this stack's. The learned potential is poor for open 4f shells, so it melted Y in place of Dy, and only the DFT relaxation tells the two apart. There Dy is trivalent, with its 4f electrons held in the core, so their levels are left out of the gap.", "check_against_measurements": "This method missed its check: for six elements, differences between mean shifts were 0.32 V off, where 0.25 was allowed and predicting no change gives 0.44. That supports a large change's direction, and not its size. The other quantities are unchecked. Measured with Dy alone, in other stacks: about −0.25 V from a 1 nm cap, of which an unknown share reached the interface (Van Elshocht et al., Journal of Vacuum Science and Technology B 27, 209, 2009). No measured shift was compared for Sn.", "limits": "There is no silicon channel, gate metal or fixed charge, and the layer was put at the interface by hand. The potentials have no explicit long-range electrostatics. PET-MAD's energies favour large dipoles more than r²SCAN's do, so it probably exaggerates differences between layers. The slab's free faces can set its gap. The melt's height is fixed by an assumed volume for each oxide, which the added thickness mostly repeats.", "note": "This is one small glass. Its step scatters from glass to glass by 0.6 to 1.2 V, depending on the layer, so only the mean of many is a prediction. A state's shares are as our DFT code divides it among the atoms, and another division would give other shares.", "caution": "Some of these results are doubtful; see the notes after them.", "zero_of_the_shifts": "The blank only adds HfO₂ to HfO₂, which should shift nothing, yet its vacuum step lies 0.26 ± 0.05 V from that of the stack with no layer, for an unknown cause. So the zero of these shifts is unsure by about that much, and those from the blank were mostly more negative than the measured ones. This layer's mean shift is negative from the blank and positive from the stack with no layer, so the calculation doesn't show which way it moves a threshold.", "threshold_shift_of_all_cells_V": {"mean": -0.245, "standard_error": 0.073, "cells": 123, "mean_from_the_stack_with_no_layer": 0.01}, "r2SCAN": {"vacuum_step_hafnia_less_silica_eV": -0.766, "slab_gap_eV": 3.776, "highest_filled_state_shares": {"O": 0.93, "Si": 0.0, "Hf": 0.06, "Sn": 0.0, "Dy": 0.01}, "lowest_empty_state_shares": {"O": 0.59, "Si": 0.02, "Hf": 0.15, "Sn": 0.21, "Dy": 0.03}, "threshold_shift_V": -0.783, "largest_force_left_eV_per_angstrom": 0.075, "dopants": {"Dy": {"effective_coordination_number": 5.63, "oxygen_bond_angstrom": 2.299, "share_of_its_oxygens_on_Si": 0.58, "share_of_its_oxygens_on_Hf": 0.61}, "Sn": {"effective_coordination_number": 4.93, "oxygen_bond_angstrom": 2.02, "share_of_its_oxygens_on_Si": 0.2, "share_of_its_oxygens_on_Hf": 0.8}}, "Si_O_Si_bridges": 38, "oxygens_on_one_Si": 20, "O_O_bonds": 0}, "structure_from_the_learned_potentials": {"cell_angstrom": [10.5, 10.5, 29.0], "elements": "O O Si O O O O O O O Si O O O Si Si O O Si Si O O Si Si O O Si O Si Si O Si Si Si Si Si O Si Si O Si O Si O O O O O Si O O O O O O Si O O O O O O O Si O O Si O O O O O Hf O O Hf O O O O O Hf Hf Hf O Hf O O O O Hf O O O Hf O O Hf Hf O O O O O O O Hf O O O Hf Hf Hf O O O O O O O O Hf O O O Hf Hf Hf O Hf O Hf O O Hf O O O O Hf Hf Hf O O Sn Dy O Dy Dy O Dy O Sn Dy O Dy O O O O O O O O O", "tags": "010111010010110100001001011111000111000000000101000011110111110111111000211212212211112222212211112211211212211121122121221121121222211211221221111111111111111111111", "positions_angstrom": [[8.918, 8.432, 8.208], [0.284, 9.782, 13.421], [9.775, 1.052, 6.974], [7.906, 10.026, 10.002], [8.476, 2.208, 16.19], [5.576, 0.179, 10.865], [4.837, 8.443, 7.806], [10.159, 8.604, 10.573], [6.283, 1.078, 8.422], [0.777, 1.049, 6.387], [3.817, 7.942, 13.652], [5.702, 6.305, 5.378], [0.229, 0.788, 11.292], [5.322, 6.504, 9.796], [7.134, 6.383, 6.25], [0.025, 0.808, 12.957], [3.78, 4.45, 5.123], [2.109, 9.531, 5.262], [1.842, 8.138, 6.104], [5.511, 2.351, 7.776], [6.262, 6.687, 12.104], [2.535, 3.349, 7.077], [4.111, 5.93, 5.774], [8.259, 3.5, 10.232], [6.579, 3.515, 7.554], [9.094, 1.287, 13.619], [0.143, 1.727, 9.929], [1.791, 4.173, 12.058], [8.21, 1.144, 14.999], [8.776, 8.631, 9.795], [4.159, 5.885, 7.397], [8.142, 3.76, 7.276], [2.794, 3.078, 8.646], [8.705, 6.043, 14.861], [2.695, 5.074, 11.017], [5.301, 2.013, 14.714], [8.94, 2.442, 6.675], [2.239, 0.499, 5.96], [9.228, 8.556, 6.618], [8.087, 7.658, 5.848], [5.133, 6.892, 8.241], [8.111, 5.044, 6.25], [3.501, 2.99, 5.812], [4.367, 2.756, 8.845], [4.866, 2.257, 6.302], [9.768, 2.958, 10.596], [2.849, 6.98, 5.455], [7.372, 4.752, 10.869], [3.508, 9.333, 8.136], [3.264, 0.193, 7.242], [6.653, 6.576, 7.792], [2.259, 8.384, 7.673], [7.89, 7.339, 10.213], [2.208, 6.582, 11.308], [8.561, 5.74, 16.45], [4.123, 10.043, 11.163], [0.204, 7.961, 6.16], [2.583, 4.481, 9.492], [7.335, 2.168, 10.44], [8.636, 7.702, 14.868], [3.982, 8.728, 12.156], [8.583, 10.298, 15.867], [8.663, 4.085, 8.786], [6.815, 0.702, 9.934], [3.44, 9.514, 9.739], [5.038, 2.65, 16.164], [6.751, 6.329, 10.64], [1.656, 2.099, 9.355], [10.014, 5.523, 14.121], [9.102, 10.183, 6.365], [2.8, 1.732, 5.03], [9.939, 0.973, 8.594], [10.357, 8.006, 23.544], [5.183, 10.36, 20.282], [4.977, 2.641, 20.318], [6.857, 2.758, 23.546], [5.369, 3.122, 13.508], [1.61, 4.051, 23.918], [3.357, 1.283, 22.157], [6.844, 7.642, 17.911], [10.355, 9.258, 21.96], [3.357, 2.757, 23.544], [3.634, 4.392, 16.553], [1.387, 1.159, 18.367], [7.286, 2.319, 18.858], [8.632, 6.256, 18.345], [8.607, 1.612, 23.97], [3.357, 6.534, 22.158], [6.858, 6.533, 22.158], [8.605, 9.301, 23.918], [8.607, 5.421, 22.445], [8.57, 10.331, 20.23], [10.358, 6.535, 22.154], [1.606, 1.61, 23.968], [0.066, 3.884, 19.878], [4.666, 3.805, 18.252], [1.464, 10.436, 20.249], [5.572, 5.159, 13.09], [3.357, 8.007, 23.545], [5.106, 1.611, 23.97], [1.875, 2.664, 19.716], [10.228, 10.306, 18.178], [10.356, 1.284, 22.158], [10.307, 7.725, 17.517], [4.816, 8.017, 19.389], [5.108, 6.861, 23.97], [5.238, 6.267, 18.452], [6.856, 9.256, 21.962], [10.356, 4.008, 21.964], [2.018, 5.79, 16.155], [6.849, 9.131, 19.625], [8.568, 1.105, 17.881], [6.858, 8.006, 23.545], [3.278, 0.233, 18.378], [6.844, 10.403, 18.103], [5.103, 4.052, 23.919], [8.603, 4.053, 23.92], [6.922, 5.188, 18.498], [6.857, 1.284, 22.158], [5.096, 5.32, 20.356], [8.609, 6.86, 23.97], [5.107, 0.17, 22.445], [8.655, 7.808, 19.747], [1.22, 0.385, 16.278], [3.357, 4.007, 21.96], [3.393, 3.992, 19.898], [6.641, 3.819, 19.929], [1.606, 0.171, 22.443], [4.979, 5.974, 16.464], [5.107, 5.421, 22.446], [5.106, 9.301, 23.918], [8.605, 0.172, 22.445], [6.856, 4.006, 21.962], [1.629, 5.114, 20.417], [3.343, 9.342, 19.829], [1.605, 9.302, 23.916], [10.474, 5.256, 18.423], [8.664, 4.81, 20.242], [3.357, 9.256, 21.961], [10.357, 2.757, 23.546], [10.265, 9.077, 19.747], [1.606, 5.421, 22.446], [1.606, 6.861, 23.97], [2.18, 7.906, 13.841], [1.425, 6.554, 17.93], [6.488, 7.578, 15.67], [1.737, 8.045, 19.315], [1.415, 8.643, 11.727], [10.302, 9.076, 15.633], [6.625, 1.086, 14.615], [5.182, 1.488, 18.42], [4.198, 4.57, 11.589], [2.188, 1.789, 15.307], [1.646, 5.566, 13.902], [3.074, 0.604, 11.689], [3.259, 2.598, 12.526], [3.157, 5.594, 18.408], [4.084, 6.283, 13.721], [10.083, 2.29, 18.693], [1.195, 1.808, 13.542], [3.898, 1.192, 14.361], [7.154, 5.626, 14.358], [2.826, 3.707, 14.676], [4.862, 8.555, 14.687], [2.303, 2.687, 17.112]]}, "structure_after_r2SCAN": {"cell_angstrom": [10.5, 10.5, 29.0], "elements": "O O Si O O O O O O O Si O O O Si Si O O Si Si O O Si Si O O Si O Si Si O Si Si Si Si Si O Si Si O Si O Si O O O O O Si O O O O O O Si O O O O O O O Si O O Si O O O O O Hf O O Hf O O O O O Hf Hf Hf O Hf O O O O Hf O O O Hf O O Hf Hf O O O O O O O Hf O O O Hf Hf Hf O O O O O O O O Hf O O O Hf Hf Hf O Hf O Hf O O Hf O O O O Hf Hf Hf O O Sn Dy O Dy Dy O Dy O Sn Dy O Dy O O O O O O O O O", "tags": "010111010010110100001001011111000111000000000101000011110111110111111000211212212211112222212211112211211212211121122121221121121222211211221221111111111111111111111", "positions_angstrom": [[8.918, 8.432, 8.208], [0.357, 9.762, 13.34], [9.775, 1.052, 6.974], [7.922, 10.046, 9.995], [8.482, 2.115, 16.048], [5.578, 0.177, 10.864], [4.837, 8.443, 7.806], [10.169, 8.593, 10.557], [6.283, 1.078, 8.422], [0.777, 1.049, 6.387], [3.816, 7.911, 13.654], [5.702, 6.305, 5.378], [0.267, 0.755, 11.216], [5.317, 6.512, 9.791], [7.134, 6.383, 6.25], [0.115, 0.788, 12.869], [3.78, 4.45, 5.123], [2.109, 9.531, 5.262], [1.842, 8.138, 6.104], [5.511, 2.351, 7.776], [6.235, 6.7, 12.094], [2.535, 3.349, 7.077], [4.111, 5.93, 5.774], [8.266, 3.508, 10.236], [6.579, 3.515, 7.554], [9.188, 1.307, 13.468], [0.151, 1.73, 9.907], [1.838, 4.104, 11.953], [8.311, 1.074, 14.829], [8.782, 8.642, 9.794], [4.159, 5.885, 7.397], [8.142, 3.76, 7.276], [2.794, 3.078, 8.646], [8.797, 5.998, 14.688], [2.722, 5.063, 10.959], [5.433, 1.877, 14.487], [8.94, 2.442, 6.675], [2.239, 0.499, 5.96], [9.228, 8.556, 6.618], [8.087, 7.658, 5.848], [5.133, 6.892, 8.241], [8.111, 5.044, 6.25], [3.501, 2.99, 5.812], [4.367, 2.756, 8.845], [4.866, 2.257, 6.302], [9.772, 2.95, 10.588], [2.849, 6.98, 5.455], [7.374, 4.768, 10.868], [3.508, 9.333, 8.136], [3.264, 0.193, 7.242], [6.653, 6.576, 7.792], [2.259, 8.384, 7.673], [7.869, 7.374, 10.22], [2.215, 6.55, 11.318], [8.738, 5.574, 16.245], [4.129, 10.011, 11.154], [0.204, 7.961, 6.16], [2.587, 4.508, 9.428], [7.33, 2.18, 10.436], [8.705, 7.65, 14.774], [3.996, 8.721, 12.168], [8.765, 10.236, 15.659], [8.663, 4.085, 8.786], [6.818, 0.708, 9.936], [3.456, 9.447, 9.739], [5.151, 2.452, 15.958], [6.746, 6.346, 10.637], [1.664, 2.109, 9.344], [10.088, 5.547, 13.875], [9.102, 10.183, 6.365], [2.8, 1.732, 5.03], [9.939, 0.973, 8.594], [10.486, 7.756, 23.289], [5.321, 10.138, 20.03], [5.078, 2.399, 20.036], [6.985, 2.508, 23.291], [5.492, 3.044, 13.334], [1.738, 3.801, 23.663], [3.485, 1.033, 21.901], [6.975, 7.434, 17.714], [10.484, 9.007, 21.705], [3.486, 2.506, 23.289], [3.779, 4.239, 16.345], [1.533, 0.937, 18.149], [7.405, 2.074, 18.655], [8.773, 6.027, 18.153], [8.736, 1.362, 23.715], [3.485, 6.284, 21.903], [6.987, 6.283, 21.903], [8.734, 9.051, 23.663], [8.736, 5.17, 22.19], [8.712, 10.116, 19.94], [10.486, 6.285, 21.899], [1.734, 1.36, 23.713], [0.193, 3.638, 19.636], [4.859, 3.648, 18.025], [1.586, 10.208, 19.985], [5.602, 5.12, 13.038], [3.486, 7.757, 23.29], [5.235, 1.36, 23.715], [1.994, 2.435, 19.494], [10.373, 10.064, 17.878], [10.485, 1.034, 21.902], [10.436, 7.529, 17.43], [4.934, 7.798, 19.149], [5.236, 6.61, 23.715], [5.374, 6.045, 18.238], [6.985, 9.006, 21.706], [10.485, 3.758, 21.709], [2.136, 5.622, 15.982], [6.978, 8.922, 19.378], [8.691, 0.891, 17.665], [6.987, 7.756, 23.29], [3.419, 0.011, 18.127], [6.961, 10.175, 17.832], [5.231, 3.801, 23.664], [8.732, 3.803, 23.665], [7.059, 4.984, 18.272], [6.986, 1.034, 21.903], [5.217, 5.094, 20.12], [8.738, 6.61, 23.715], [5.235, -0.08, 22.19], [8.775, 7.584, 19.545], [1.395, 0.247, 16.066], [3.485, 3.757, 21.705], [3.521, 3.754, 19.654], [6.754, 3.589, 19.672], [1.734, -0.079, 22.188], [5.132, 5.801, 16.232], [5.235, 5.171, 22.191], [5.235, 9.051, 23.663], [8.734, -0.078, 22.19], [6.985, 3.756, 21.707], [1.75, 4.897, 20.148], [3.492, 9.132, 19.587], [1.734, 9.051, 23.661], [10.608, 4.993, 18.165], [8.804, 4.584, 19.988], [3.486, 9.005, 21.706], [10.486, 2.507, 23.291], [10.399, 8.831, 19.462], [1.735, 5.171, 22.191], [1.734, 6.61, 23.715], [2.174, 7.868, 13.828], [1.551, 6.319, 17.774], [6.56, 7.51, 15.525], [1.904, 7.822, 19.1], [1.449, 8.637, 11.686], [10.469, 8.96, 15.529], [6.746, 0.942, 14.376], [5.311, 1.275, 18.133], [4.233, 4.568, 11.51], [2.367, 1.657, 15.128], [1.714, 5.502, 13.766], [3.034, 0.559, 11.596], [3.342, 2.567, 12.378], [3.297, 5.369, 18.181], [4.102, 6.262, 13.648], [10.22, 2.046, 18.46], [1.296, 1.773, 13.433], [4.032, 1.068, 14.113], [7.238, 5.586, 14.21], [2.972, 3.597, 14.481], [4.837, 8.519, 14.713], [2.486, 2.519, 16.938]]}, "notes_on_the_results": {"known_limit": "Where our DFT code holds a lanthanide's 4f shell in the core, it uses pslibrary's PAW files with an added f projector. That projector was set by agreement with VASP, so a repeat in VASP isn't wholly independent. "}, "run_times": ["melt and quench of 2 cells with the learned potential PET-MAD, 64 runs (165 atoms): 2,145 to 5,283 s each on 4 vCPUs (AMD EPYC, Intel Xeon).", "r²SCAN relaxation in our DFT code, 126 runs (165 atoms): 118 to 1,327 s each on 16 vCPUs (AMD EPYC, Intel Xeon).", "HSE06 single point in our DFT code, 4 runs (165 atoms): 868 to 1,175 s each on 16 vCPUs (AMD EPYC, Intel Xeon)."]}